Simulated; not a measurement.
{"conductor": "Al (fcc)", "boundary": "Σ5 (310)[001] symmetric tilt boundary", "disorientation_deg": 36.9, "guest": "Cu", "series": ["The resistance that guests add to the Σ5 (310)[001] symmetric tilt boundary of Al (fcc)", "The resistance that Cu adds to conductors' grain boundaries"], "method": "Landauer transmission at zero bias between two semi-infinite perfect crystals, from plane-wave PAW DFT in our DFT code, in r²SCAN, PBEsol and LAK (the meta-GGA of Lebeda, Aschebrock and Kümmel), all on one structure. The junction's potential comes from a slab of 81 atoms, with about 15 Å or more of each crystal, k-points that span 38 Å or more, a Gaussian smearing of 0.1 eV and no search for lower electronic states. Each crystal's potential comes from a bulk run of its own. The plane waves fade out smoothly around 450 eV in r²SCAN, 360 eV in PBEsol and 570 eV in LAK. The conductance per area, G, is averaged over the electrons' energies at 300 K, with the atoms at rest, and is summed over 1,200 inequivalent k-points in r²SCAN, which the program refined. With G₁ and G₂ the perfect crystals' ballistic conductances, the specific resistance is 1/G − (1/G₁ + 1/G₂)/2, a formula that takes the arriving electrons' directions to be randomised. 1 fΩ m² is 10⁻¹⁵ Ω m². Those sizes and methods are of the cell with 3.96 guests per nm². The clean boundary has the same cutoffs, in its own repeat.", "structure_found_by": "The clean boundary is flat, ordered and at 0 K. 11,416 trials on interatomic potentials, ranked by the learned potential PET-MAD, proposed its forms. r²SCAN relaxed the best in a periodic bicrystal, whose boundaries are about 14 Å apart, and this is the lowest that ended soundly, or the simplest that ties with it. It was then set between two perfect crystals at r²SCAN's lattice, which were held at the offset of that bicrystal's grains, and r²SCAN relaxed the 21 Å between them again, in a slab with about 7 Å or more of each. At 0.99 guests per nm², a learned potential proposed the guest's sites, r²SCAN relaxed 7 of them, and the lowest sound one was taken. Each denser cell starts from that site in a smaller repeat, with no new search, so it needn't be the lowest form at its coverage, and whether it would form wasn't calculated. Every cell was relaxed as a bicrystal with guests at one of its two boundaries, whose grains could part and slide, and then between perfect crystals as the clean one was. The guests are an ordered array, and not a random one. The dilute guest had no moment over 0.1 μB, so no cell has spin.", "tests": "On 15 ordered grain boundaries in 11 conductors, 25 Å of each crystal in the slab changed the resistance by at most 0.5%. Relaxing a region about 10 Å thicker around each of those boundaries changed its resistance by at most 2%. As a second code, SIESTA with TBtrans repeated 200 of our smaller ordered boundaries in PBEsol, on the same structures and by the same formula. Of those, 95 had a guest, and 183 were drawn at random. It gave no result on 2 more. Our DFT code's whole resistance differed from SIESTA's by a median 1.3%, and by at most 20%. In seven null tests, in which the guest was the host's own atom in a shaken supercell, the resistance came within 1.5% of the clean boundary's, and our margin for a real change is twice that. Without the refined run, what the guests add in the main method moved by a median 0.2% of the clean boundary's resistance, and by at most 3%, in 51 cells of 19 cases. A null test at copper's coherent twin was then 3.6% off, so without that run the margin is 7% at a boundary that reflects under a tenth.", "lab_check": "We found no usable measurement of what a known amount of an impurity adds to a boundary's resistance. On elemental metals' clean boundaries this method missed its lab check, as in earlier studies, since real polycrystals resisted up to several times as much.", "the_dilute_site": {"about": "In r²SCAN, PBEsol and RPBE, on r²SCAN's structures, scaled to each method's lattice, at a fixed length and at 0 K. A negative energy favours the boundary over the guest's lowest site in the bulk. In 20 tests, twice the area moved such an energy by about 0.04 eV on average (3 to 6% of the mean size), and by 0.2 eV at most. The lab check above isn't of these energies.", "sort": "an added atom", "distance_from_the_boundary's_plane_A": 0.0, "segregation_energy_eV": {"r²SCAN": -0.45, "PBEsol": -0.5, "RPBE": -0.35}}, "by_coverage": [{"guests_per_nm2": 0.99, "guests'_spacing_along_their_rows_and_between_those_A": [10.2, 9.9], "doubts": ["Some of these results are doubtful; see the notes after them."], "results": {"r²SCAN": {"specific_resistance_fOhm_m2": 0.343, "conductance_per_fOhm_m2": 0.9621, "perfect_crystal's_ballistic_conductance_per_fOhm_m2": 1.44, "percent_of_channels_reflected": 33.0, "program's_estimate_of_the_k_sum's_error_in_the_conductance_percent": 0.7}, "PBEsol": {"specific_resistance_fOhm_m2": 0.316, "conductance_per_fOhm_m2": 1.024, "perfect_crystal's_ballistic_conductance_per_fOhm_m2": 1.52, "percent_of_channels_reflected": 32.4, "program's_estimate_of_the_k_sum's_error_in_the_conductance_percent": 0.6}, "LAK": {"specific_resistance_fOhm_m2": 0.348, "conductance_per_fOhm_m2": 0.9457, "perfect_crystal's_ballistic_conductance_per_fOhm_m2": 1.41, "percent_of_channels_reflected": 32.9, "program's_estimate_of_the_k_sum's_error_in_the_conductance_percent": 0.7}}, "clean_boundary's_specific_resistance_fOhm_m2": {"r²SCAN": 0.345, "PBEsol": 0.318, "LAK": 0.35}, "added_resistance_fOhm_m2": {"r²SCAN": -0.002, "PBEsol": -0.001, "LAK": -0.003}, "added_as_percent_of_the_clean": {"r²SCAN": -1, "PBEsol": 0, "LAK": -1}, "agreement": "The change is within our margin of 3% in every method.", "in_r²SCAN": {"guest's_neighbours_within_1.25_times_its_shortest_bonds_A": {"Al": [2.43, 2.43, 2.51, 2.52, 2.52, 2.52, 2.52, 2.71, 2.71]}, "widening_over_the_clean_boundary_A": 0.06, "grains'_slide_from_the_start_A": 0.0, "largest_change_in_a_distance_under_3.5_A_from_the_start_A": 0.1, "guest's_Bader_charge_e": "left out, as the program doubted its basins"}, "notes_on_the_results": {"doubts": ["In r²SCAN and PBEsol and LAK this cell or the clean one lacks the second, refined self-consistent run, so their difference is less sure."]}}, {"guests_per_nm2": 3.96, "guests'_spacing_along_their_rows_and_between_those_A": [4.0, 6.3], "doubts": ["Some of these results are doubtful; see the notes after them."], "results": {"r²SCAN": {"specific_resistance_fOhm_m2": 0.432, "conductance_per_fOhm_m2": 0.8871, "perfect_crystal's_ballistic_conductance_per_fOhm_m2": 1.44, "percent_of_channels_reflected": 38.3, "program's_estimate_of_the_k_sum's_error_in_the_conductance_percent": 0.6}, "PBEsol": {"specific_resistance_fOhm_m2": 0.401, "conductance_per_fOhm_m2": 0.9432, "perfect_crystal's_ballistic_conductance_per_fOhm_m2": 1.52, "percent_of_channels_reflected": 37.8, "program's_estimate_of_the_k_sum's_error_in_the_conductance_percent": 0.6}, "LAK": {"specific_resistance_fOhm_m2": 0.436, "conductance_per_fOhm_m2": 0.8733, "perfect_crystal's_ballistic_conductance_per_fOhm_m2": 1.41, "percent_of_channels_reflected": 38.1, "program's_estimate_of_the_k_sum's_error_in_the_conductance_percent": 0.6}}, "clean_boundary's_specific_resistance_fOhm_m2": {"r²SCAN": 0.345, "PBEsol": 0.318, "LAK": 0.35}, "added_resistance_fOhm_m2": {"r²SCAN": 0.086, "PBEsol": 0.083, "LAK": 0.086}, "added_as_percent_of_the_clean": {"r²SCAN": 25, "PBEsol": 26, "LAK": 25}, "agreement": "All 3 methods with a value have it raise the resistance, by 25% to 26%.", "in_r²SCAN": {"guest's_neighbours_within_1.25_times_its_shortest_bonds_A": {"Al": [2.42, 2.45, 2.5, 2.52, 2.52, 2.52, 2.52, 2.74, 2.74]}, "widening_over_the_clean_boundary_A": 0.39, "grains'_slide_from_the_start_A": 0.02, "largest_change_in_a_distance_under_3.5_A_from_the_start_A": 0.5, "guest's_Bader_charge_e": "left out, as the program doubted its basins"}, "notes_on_the_results": {"doubts": ["In r²SCAN and PBEsol and LAK this cell or the clean one lacks the second, refined self-consistent run, so their difference is less sure."]}}], "the_boundary": {"about": "In r²SCAN, for the clean boundary in the periodic bicrystal. A bond joins atoms within 3.41 Å. An atom is disturbed if its neighbours lie, as a root mean square, over a tenth of the shortest bond from their places in either grain.", "lattice_constants_A": [3.995, 3.995, 3.995], "energy_J_m2": 0.631, "excess_volume_A3_per_A2": 0.43, "repeat's_area_A2": 25.2, "the_boundary's_plane_is": "a mirror", "disturbed_atoms_per_nm2": 23.8, "net_bonds_missing_per_nm2": 11.9, "shortest_distances_A": {"bicrystal": {"Al–Al": 2.57}, "bulk": {"Al–Al": 2.82}}}, "structure_at_3.96_guests_per_nm2": {"guest's_place_among_the_atoms_between_counted_from_0": 16, "repeat_in_the_plane_A": [[3.9947, 0.0, 0.0], [0.0, 6.3161, 0.0]], "lower_crystal": {"fills_the_heights_below_A": 3.963, "vectors_A": [[-3.9947, 0.0, 0.0], [0.0, -6.3161, 0.0], [1.9973, -1.8948, 0.6316]], "atoms_A": [["Al", 3.004, 0.893, 6.805]]}, "atoms_between_A": [["Al", 3.005, 2.142, 4.285], ["Al", 1.007, 0.245, 4.91], ["Al", 3.005, 4.659, 5.529], ["Al", 1.008, 2.762, 6.168], ["Al", 3.005, 0.864, 6.79], ["Al", 1.008, 5.275, 7.417], ["Al", 3.005, 3.38, 8.056], ["Al", 1.008, 1.486, 8.676], ["Al", 3.006, 5.895, 9.303], ["Al", 1.008, 4.018, 9.966], ["Al", 3.006, 2.109, 10.575], ["Al", 1.009, 0.204, 11.203], ["Al", 3.006, 4.658, 11.931], ["Al", 1.009, 2.821, 12.432], ["Al", 3.007, 0.766, 13.064], ["Al", 3.007, 3.345, 14.408], ["Cu", 1.01, 1.463, 14.434], ["Al", 1.01, 5.321, 14.892], ["Al", 3.007, 0.868, 15.852], ["Al", 1.01, 2.856, 16.447], ["Al", 3.008, 4.691, 16.935], ["Al", 1.01, 0.226, 17.689], ["Al", 3.008, 2.144, 18.311], ["Al", 1.011, 4.043, 18.943], ["Al", 3.008, 5.927, 19.574], ["Al", 1.011, 1.517, 20.213], ["Al", 3.008, 3.418, 20.835], ["Al", 1.011, 5.314, 21.472], ["Al", 3.009, 0.897, 22.096], ["Al", 1.011, 2.793, 22.725], ["Al", 3.009, 4.687, 23.354], ["Al", 1.011, 0.276, 23.979], ["Al", 3.009, 2.171, 24.606]], "upper_crystal": {"fills_the_heights_above_A": 24.927, "vectors_A": [[3.9947, 0.0, 0.0], [0.0, 6.3161, 0.0], [-1.9973, 1.8948, 0.6316]], "atoms_A": [["Al", 1.012, 5.343, 21.453]]}}, "run_times": ["r²SCAN relaxation between two leads, in our DFT code (54 atoms): 7 s on one H200.", "r²SCAN relaxation of a bicrystal and its third vector, in our DFT code, 2 runs (176 to 177 atoms): 12 s each on one H100.", "r²SCAN relaxation between two leads, in our DFT code, 2 runs (55 to 217 atoms): 44 to 258 s each on 32 vCPUs (Intel Xeon).", "r²SCAN transmission in our DFT code (321 atoms): 350 s on one H100.", "PBEsol transmission in our DFT code (321 atoms): 261 s on one H100.", "LAK transmission in our DFT code, 2 runs (80 to 321 atoms): 41 to 534 s each on one H100.", "r²SCAN transmission in our DFT code, 2 runs (80 to 81 atoms): 276 to 597 s each on 32 vCPUs (AMD EPYC 9755, Intel Xeon).", "PBEsol transmission in our DFT code, 2 runs (80 to 81 atoms): 342 to 519 s each on 32 vCPUs (AMD EPYC 9755, Intel Xeon).", "r²SCAN relaxation of a bicrystal and its third vector, in our DFT code, 2 runs (44 to 45 atoms): 84 to 143 s each on 16 vCPUs (Intel Xeon).", "LAK transmission in our DFT code (81 atoms): 1,649 s on 32 vCPUs (Intel Xeon)."]}